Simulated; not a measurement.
{"formula": "Nd2CuO4", "space_group": "I4/mmm", "property": "an insulator's band gap by Slater's half-occupation idea, a semilocal stand-in for GW", "method": {"name": "the DFT-1/2 method, starting from the crystal as relaxed in r²SCAN+U (U = 3 eV on Cu)", "program": "VASP 6.6.1; Quantum ESPRESSO 7.5 for the free atoms' tabulated potentials", "run_in": "PBEsol-1/2", "in_general": "Ferreira, Marques and Teles's method (2008) adds to PBEsol the change in an atom's potential on losing half an electron, cut off to give the widest gap. It is self-consistent, without spin–orbit coupling. Quantum ESPRESSO's atomic code gives that change in the potential, and VASP the levels. Our own scripts trim the change, add it to the PAW data, choose the shells and radii, and find the band edges.", "caveats": ["Its base functional and its rule for d shells were kept here partly because the alternatives overshot measured gaps further, and this crystal may have been among those compared.", "Our PAW files hold the 4f electrons of Nd in the core, as those of a trivalent ion, so its 4f moments and levels are left out unless a method treats that shell by name."]}, "caution": "Some of these results are doubtful; see the notes after them.", "structure": {"cell": {"a": 3.957, "c": 12.247}, "sites": [["Nd", "4e", 0, 0, 0.351], ["Cu", "2a", 0, 0, 0], ["O", "4c", 0, 0.5, 0], ["O", "4d", 0, 0.5, 0.25]], "relaxed_in": "r²SCAN+U (U = 3 eV on Cu)", "starting_structure": "a measured one from the Crystallography Open Database"}, "values": {"band_gap_in_PBEsol-1/2_in_eV": 0.41, "excess_of_the_least_direct_gap_over_the_band_gap_in_PBEsol-1/2_in_eV": 0.37}, "notes_on_the_results": {"notes": ["Band gap in PBEsol-1/2, by VASP, on the structure and in the magnetic order that r²SCAN+U gave: 0.41 eV, indirect. The least direct gap is 0.78 eV. That is in the zone of the magnetic cell, which is twice as large as the crystal's primitive cell and folds its bands. It began from free atoms with the ground state's moments, so a shell that has a choice of orbitals may have filled others than the ground state's.", "In plain PBEsol, the valence top's projection on the atoms' orbitals is 49% Cu d and 47% O p. Half an electron was taken from O 2p.", "The radii were scanned on a coarser k-mesh, where plain PBEsol gives no gap, and its bands overlap by at least 0.73 eV. With O 2p's potential cut off at 1.21, 1.42 and 1.66 Å, the gap is 0.33, 0.41 and 0.33 eV, against 0.00 without it, so 1.42 Å was taken. With Cu 3d's potential cut off at 0.45, 0.53 and 0.61 Å, the gap is 0.30, 0.26 and 0.19 eV, against 0.41 without it, so it was left out.", "With the correction, the projection is 61% Cu d and 36% O p at the valence top, and 81% Cu d at the conduction bottom. Both edges have much Cu d in them. The correction lowers all of a shell's orbitals alike, so the method is unreliable for such a gap.", "The method is poor for magnets. In our tests the gaps of Fe₂O₃, MnO and NiO lay 0.6, 1.6 and 3.3 eV under the measured ones, Cr₂O₃'s wasn't widened, and CoO's and EuO's stayed closed. Both spins have the same correction here, but Doumont, Tran and Blaha (2019) did little better on the first five with one that depends on the spin.", "Band gap in r²SCAN+U itself, by our DFT code in the ground state: 0.85 eV, indirect.", "Moments within atomic spheres in PBEsol-1/2: Cu 0.51 μB (r²SCAN+U has 0.56)."], "on_the_method": {"caveats": ["The least direct gap is 0.78 eV. That is in the zone of the magnetic cell, which is twice as large as the crystal's primitive cell and folds its bands. It began from free atoms with the ground state's moments, so a shell that has a choice of orbitals may have filled others than the ground state's.", "With the correction, the projection is 61% Cu d and 36% O p at the valence top, and 81% Cu d at the conduction bottom. Both edges have much Cu d in them. The correction lowers all of a shell's orbitals alike, so the method is unreliable for such a gap.", "The method is poor for magnets. In our tests the gaps of Fe₂O₃, MnO and NiO lay 0.6, 1.6 and 3.3 eV under the measured ones, Cr₂O₃'s wasn't widened, and CoO's and EuO's stayed closed. Both spins have the same correction here, but Doumont, Tran and Blaha (2019) did little better on the first five with one that depends on the spin."]}}, "run_times": {"this_calculation": ["VASP, PBEsol-1/2 ground state and band-edge search, with the coarser runs that choose the correction (14 atoms, 120 k-points, spin-polarised): 18 min on 16 vCPUs (AMD EPYC)."]}}